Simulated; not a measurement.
{"formula": "La3BC3", "space_group": "Cmcm", "property": "relaxed structure and formation energy", "method": {"name": "r²SCAN", "program": "dft", "known_error": "On alloys and other crystals with few anions or none in our tests, it missed measured formation enthalpies by 0.05 eV per atom and volumes by 1.5% on average. Its competing phases and elements may have used any of our builds. Put on one zero, their energies agreed within 0.13 meV per atom in nine of ten, but about one magnetic run in fifty ended in another state."}, "notes": ["A learned potential took the relaxation's first steps, and DFT finished it. No distortion of lower symmetry was looked for, except any that an order of spins or orbitals brings, so the crystal may be unstable against one.", "The hull is built from a list of measured and predicted phases of these elements, in the same method. Most of those were relaxed by a learned potential and then loosely by DFT, which in a few left the potential's cell as it was.", "A label such as La1 counts that element's sites, in the structure's order.", "The formation energy is relative to double hcp La, α-rhombohedral B and graphite."], "caution": "Some of these results are doubtful; see the notes after them.", "structure": {"cell": {"a": 5.536, "b": 5.822, "c": 16.04}, "sites": [["La", "4c", 0, 0.1102, 0.25], ["La", "8f", 0, 0.3957, 0.5967], ["B", "4a", 0, 0, 0], ["C", "4c", 0, 0.6735, 0.25], ["C", "8f", 0, 0.1299, 0.0775]], "relaxed_in": "r²SCAN", "before_relaxation": {"source": "a guess, made by putting other elements into another crystal's structure, and relaxing or resizing it with learned potentials", "space_group": "Cmcm", "cell": {"a": 5.467, "b": 5.52, "c": 16.8}, "sites": [["La", "4c", 0, 0.0427, 0.25], ["La", "8f", 0, 0.4586, 0.6014], ["B", "4a", 0, 0, 0], ["C", "4c", 0, 0.5422, 0.25], ["C", "8f", 0, 0.038, 0.0858]]}}, "values": {"formation_energy_eV_per_atom": -0.356, "energy_above_hull_meV_per_atom": 37, "cohesive_energy_eV_per_atom": 6.19, "band_gap_eV": 0.0, "states_at_fermi_level_per_eV_per_atom": 0.04, "unenhanced_sommerfeld_coefficient_mJ_per_K2_per_mol_of_atoms": 0.1, "density_g_per_cm3": 5.96, "volume_Å3_per_atom": 18.47, "magnetic_order": "none", "dimensions_of_bonding": 3, "is_polar": false, "nearest_neighbours_Å": {"B–C": 1.45, "La–C": 2.49}, "neighbours": {"La1": "6 C (5 at 2.54 to 2.79 and 1 at 3.28 Å) and 12 La at 3.70 to 4.02 Å [LaC₆ octahedron, uneven bonds, angles 82 to 98°]", "La2": "6 C at 2.49 to 3.19 Å, 1 B at 2.78 Å and 9 La at 3.33 to 4.02 Å [2 more B at 3.23 Å]", "B": "2 C at 1.45 Å (180° apart) and 2 La at 2.78 Å", "C1": "6 La (5 at 2.49 to 2.79 and 1 at 3.28 Å)", "C2": "1 B at 1.45 Å and 5 La at 2.77 to 3.08 Å"}, "lowest_mixture_of_other_formulas": [{"formula": "La2BC2", "space_group": "C2/m", "share_of_atoms": 0.714, "formation_energy_eV_per_atom": -0.435, "structure_is_from": "OQMD"}, {"formula": "LaC", "space_group": "P-1", "share_of_atoms": 0.286, "formation_energy_eV_per_atom": -0.287, "structure_is_from": "Alexandria"}], "energy_above_that_mixture_meV_per_atom": 37}, "notes_on_the_results": {"notes": ["The states at the Fermi level are averaged over about 0.1 eV. Its bands overlap so little that this average may be what gives it most of them, so they and the Sommerfeld coefficient are only rough.", "The crystal's relaxation moved far from the starting structure.", "Through its 6 C, each La shares edges with 12 La, and corners with 6 La (La–C–La 153 to 180°). That count leaves out B.", "No lower state came from starting with parallel spins.", "Any gap is under 0.05 eV, as the valence and conduction bands touch or nearly do.", "Its bands, in r²SCAN, touch or overlap only slightly, and that functional can close a real gap."]}, "run_times": {"relaxation_and_ground_state": ["The learned potential PET-MAD, first guess at the structure, which DFT may not use (14 atoms): 11 s on 4 vCPUs (AMD EPYC).", "r²SCAN single point, 2 runs (14 atoms): 16 s (36 k-points, spin-polarised) and 17 s (144 k-points, light settings) on 4 vCPUs (AMD EPYC).", "r²SCAN single point, 3 runs (14 atoms): from 8 s (144 k-points, spin-polarised, light settings) to 11 s (324 k-points) on 16 vCPUs (AMD EPYC), summing to 28 s.", "r²SCAN relaxation (14 atoms, 196 k-points, 9 steps): 12 s on 16 vCPUs (AMD EPYC).", "r²SCAN single point with band energies, 2 runs (14 atoms, 196 k-points): 16 s (bands at 162 k-points) and 23 s (bands at 537 k-points) on 16 vCPUs (AMD EPYC).", "r²SCAN single point with band energies (14 atoms, 196 k-points, bands at 14 k-points): 28 s on 4 vCPUs (AMD EPYC).", "Together these used 26 vCPU-minutes."]}}